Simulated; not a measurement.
{"formula": "NaLi3Ni4F12", "space_group": "Im-3", "property": "band gap", "method": {"name": "HSE06, without phonons or spin–orbit coupling", "program": "dft", "known_error": "In our tests on 44 magnetic insulators of 3d metals, HSE06 missed the measured gap, mostly an edge of absorption, by 0.7 eV on average, and was usually too wide."}, "notes": ["Whether the gap is direct is judged in the zone of the magnetic cell, which is twice as large as the crystal's primitive cell and folds its bands.", "Excitations within a partly filled d shell can absorb light far below this gap.", "The remaining notes are on the crystal's structure and ground state.", "r²SCAN+U can choose the wrong magnetic order, or give one to a crystal that really has none."], "values": {"band_gap_eV": 6.36, "gap_type": "direct", "least_direct_gap_eV": 6.36, "sizes_of_the_largest_moments_within_atomic_spheres_μB": {"Ni": 1.75}}, "structure": {"cell": {"a": 7.488}, "sites": [["Na", "2a", 0, 0, 0], ["Li", "6b", 0, 0.5, 0.5], ["Ni", "8c", 0.25, 0.25, 0.25], ["F", "24g", 0, 0.1767, 0.309]], "relaxed_in": "r²SCAN+U (U = 2.4 eV on Ni)", "starting_structure": "a calculated one from the Alexandria database"}, "ground_state": {"method": "r²SCAN+U", "program": "dft", "energy_above_hull_meV_per_atom": 28, "band_gap_eV": 5.2, "magnetic_order": "antiferromagnetic"}, "run_times": {"this_property": ["HSE06 single point with band energies (40 atoms, 3×3×3 k-mesh, bands at 3 k-points, spin-polarised): 57 s on 32 vCPUs (Intel Xeon)."]}}